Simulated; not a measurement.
{"molecule": "MoCl5(thf)", "what": "The cross section and rate for the ionisation of pentachloro(tetrahydrofuran)molybdenum by electrons, with its polarisability, in the gas", "formula": "C4H8Cl5MoO", "ligands": {"thf": "tetrahydrofuran"}, "about": "Each species is calculated as one molecule in vacuum, in its lowest form found. Molecules are chosen to fill series, and some have never been made.", "series": ["The ions of MCl5(thf), in the gas", "The ions of MoCl5L (L neutral), in the gas"], "method": {"structure": "The lowest form found of the neutral, a doublet, from starts that the learned potential OrbMol-v2 proposed. It was relaxed in ωB97X-D3(BJ), in PySCF.", "cross_section": "The binary-encounter-Bethe (BEB) model of Kim and Rudd (Phys. Rev. A 50, 3954), a formula with no fitted constant, on the binding and kinetic energies of Hartree–Fock orbitals from PySCF 2.15.1. Those are in def2-TZVP. The level with the largest share (66%) of the orbital that ωB97X-D3(BJ)'s ion lacks is moved to ωB97M-V's vertical ionisation energy, as is any that lies above that, and the others keep Hartree–Fock's energies, which are often too deep. The rates depend strongly on those levels, so they're rougher than the peak. It's the total over all the ions that a collision gives, but leaves out excitation followed by autoionisation. Orbitals of like energies are listed together. Atoms beyond Ne have that basis uncontracted, and SBKJC core potentials, after Huo and Kim (Chem. Phys. Lett. 319, 576). Ionisation from those cores is left out.", "on_G₀W₀'s_levels": "The same sum, on ωB97X-D3(BJ)'s orbitals in that basis, with their binding energies from PySCF's G₀W₀ (density-fitted, by analytic continuation), and with no level moved. Each estimates a band of the photoelectron spectrum, without spin–orbit coupling, though beyond about 20 eV a real band often breaks up into satellites. Levels that DFT puts deeper than 40 eV only keep DFT's energies, and are marked so. A level's make-up is Löwdin's, in the free atoms' orbitals. Each spin has levels of its own, which only roughly stand for the ion's multiplets.", "dipole_and_polarisability": "ωB97M-V without its VV10 term, in PySCF, with all electrons in x2c-TZVPPall and diffuse functions. The polarisability is the electronic part alone, from the dipole in small static fields."}, "checks_against_measurements": ["On 1 measured peak cross section of a transition metal's compound, BEB on Hartree–Fock's levels is off by 0.30 Å² (2.0%), but that is too few to judge. BEB on G₀W₀'s levels is off by 9.7%.", "The rates, and the cross sections away from the peak, aren't checked.", "On 23 measured first photoelectron bands of transition metals' compounds (mostly closed shells), G₀W₀ is off by a mean of 0.25 eV (2.6%) and at most 0.7 eV, which passes the limit of 5% that was set beforehand. Their deeper levels aren't checked.", "On 16 measured polarisabilities (of hydrides, halides, three metallocenes and OsO4), ωB97M-V is off by a mean of 0.31 Å³ (3.6%), which passes the limit of 6% that was set beforehand, as do its trends. It had no case like this one, so this counts as unchecked."], "doubts": ["Some of these results are doubtful; see the notes after them."], "vertical_ionisation_energy_eV": {"ωB97M-V": 8.94, "PBE0-D3(BJ)": 8.55, "r²SCAN-D4": 8.13, "B2GP-PLYP-D3(BJ)": 8.11}, "Hartree–Fock_orbitals_[binding_eV,kinetic_eV,electrons]": [[11.4, 26.0, 3], [11.5, 37.4, 1, "moved to the ionisation energy"], [12.0, 25.5, 5], [12.2, 26.7, 3], [12.4, 24.5, 1], [12.8, 27.2, 2], [13.0, 45.1, 2], [13.7, 26.2, 2], [13.9, 30.9, 2], [14.0, 26.4, 2], [14.1, 23.9, 1], [14.1, 35.4, 2], [14.5, 25.4, 1], [14.6, 28.8, 3], [14.9, 31.9, 2], [15.0, 23.3, 2], [15.5, 27.0, 2], [16.2, 34.8, 4], [16.8, 40.0, 3], [17.3, 27.0, 2], [17.9, 43.1, 2], [20.1, 33.2, 2], [20.3, 37.1, 2], [23.2, 37.6, 2], [23.4, 41.6, 2], [28.3, 37.6, 2], [28.8, 18.2, 2], [29.4, 16.4, 6], [30.1, 24.8, 2], [30.1, 29.6, 2], [39.3, 67.1, 2], [54.4, 51.0, 2], [56.0, 50.9, 2], [57.3, 50.9, 2], [87.7, 33.5, 2], [307.2, 436.0, 8], [561.6, 794.4, 2]], "BEB_cross_section_Å²": {"10 eV": 0.0829, "12 eV": 0.343, "15 eV": 2.91, "20 eV": 9.56, "30 eV": 19.2, "50 eV": 27.6, "70 eV": 29.5, "100 eV": 28.9, "200 eV": 23.0, "500 eV": 13.5, "1000 eV": 8.19}, "its_peak": {"eV": 76, "Å²": 29.6}, "BEB_rate_coefficient_for_Maxwellian_electrons_m³_per_s": {"kT = 2 eV": {"value": 4.4e-16, "with_the_methods'_highest_and_lowest_ionisation_energies": [4.4e-16, 5.3e-16]}, "kT = 3 eV": {"value": 4.3e-15, "with_the_methods'_highest_and_lowest_ionisation_energies": [4.3e-15, 4.7e-15]}, "kT = 5 eV": {"value": 3.3e-14, "with_the_methods'_highest_and_lowest_ionisation_energies": [3.3e-14, 3.4e-14]}, "kT = 10 eV": {"value": 1.9e-13, "with_the_methods'_highest_and_lowest_ionisation_energies": [1.9e-13, 1.9e-13]}}, "on_G₀W₀'s_levels": {"G₀W₀_levels_[binding_eV,kinetic_eV,electrons,make-up]": [[9.0, 47.6, 1, "55% Cl 3p, 41% Mo 4d"], [10.4, 26.4, 3, "99% Cl 3p"], [10.8, 30.8, 1, "84% Cl 3p"], [10.9, 28.4, 5, "92% Cl 3p"], [11.0, 25.6, 2, "97% Cl 3p"], [11.2, 24.7, 1, "97% Cl 3p"], [11.3, 42.7, 1, "39% Cl 3p, 34% O 2p"], [11.3, 44.2, 1, "37% O 2p, 36% Cl 3p"], [11.6, 28.5, 2, "88% Cl 3p"], [12.3, 26.5, 2, "86% Cl 3p"], [12.7, 25.9, 3, "82% Cl 3p"], [12.9, 37.6, 2, "44% C 2p, 32% Cl 3p"], [13.2, 31.6, 3, "52% C 2p, 34% H 1s"], [13.3, 28.3, 2, "50% Cl 3p, 22% Mo 4d"], [13.4, 30.6, 2, "44% Cl 3p, 38% C 2p"], [13.5, 24.7, 2, "64% Cl 3p, 28% Mo 4d"], [13.6, 30.5, 1, "40% C 2p, 33% Cl 3p"], [13.6, 33.5, 1, "44% Mo 4d, 41% Cl 3p"], [13.8, 27.6, 2, "71% Cl 3p"], [14.4, 33.1, 2, "54% Cl 3p, 29% Mo 4d"], [14.5, 37.8, 1, "28% Cl 3p, 28% C 2p"], [14.5, 37.9, 1, "29% C 2p, 27% Cl 3p"], [15.3, 36.5, 2, "44% C 2p, 25% H 1s"], [16.0, 27.5, 2, "65% C 2p, 30% H 1s"], [16.1, 43.5, 2, "37% C 2p, 34% O 2p"], [18.1, 30.4, 2, "56% C 2p, 20% O 2p"], [18.2, 36.7, 2, "36% C 2p, 32% O 2p"], [20.8, 38.9, 2, "31% C 2p, 28% C 2s"], [20.8, 42.6, 2, "33% C 2s, 27% H 1s"], [24.2, 20.9, 2, "76% Cl 3s"], [24.4, 16.5, 5, "90% Cl 3s"], [24.5, 36.2, 2, "40% C 2s, 24% Cl 3s"], [24.7, 17.1, 1, "88% Cl 3s"], [25.4, 23.5, 2, "51% Cl 3s"], [25.6, 32.5, 2, "33% C 2s, 30% Cl 3s"], [33.1, 66.8, 2, "59% O 2s"], [48.7, 50.6, 3, "98% Mo 4p", "DFT's"], [49.6, 50.6, 3, "98% Mo 4p", "DFT's"], [76.5, 33.5, 2, "98% Mo 4s", "DFT's"], [281.2, 435.5, 8, "99% C 1s", "DFT's"], [525.1, 793.8, 2, "100% O 1s", "DFT's"]], "BEB_cross_section_Å²": {"10 eV": 0.0652, "12 eV": 1.17, "15 eV": 5.47, "20 eV": 13.7, "30 eV": 24.9, "50 eV": 33.7, "70 eV": 35.3, "100 eV": 34.1, "200 eV": 26.7, "500 eV": 15.5, "1000 eV": 9.32}, "its_peak": {"eV": 71, "Å²": 35.3}, "BEB_rate_coefficient_for_Maxwellian_electrons_m³_per_s": {"kT = 2 eV": 8.1e-16, "kT = 3 eV": 7.1e-15, "kT = 5 eV": 4.8e-14, "kT = 10 eV": 2.5e-13}, "agreement": "Its first level, at 9.00 eV, is 1% above ωB97M-V's vertical ionisation energy without its spin–orbit shift. Its peak is 19% above that on Hartree–Fock's levels, and its rate at kT = 3 eV is 63% above theirs."}, "in_ωB97M-V": {"dipole_moment_D": 6.17, "mean_polarisability_Å³": 26.2}, "atoms_in_ωB97X-D3(BJ)_Å": "Mo 0.000 0.000 0.000; Cl 1.038 -1.956 0.211; Cl -1.128 -0.315 1.985; Cl 1.070 0.424 -1.996; Cl -1.831 -0.722 -1.132; Cl 1.529 1.295 1.067; C -1.851 4.065 0.297; C -2.254 3.697 -1.133; C -1.264 2.595 -1.476; O -1.019 1.926 -0.207; C -1.539 2.707 0.906; H -2.641 4.590 0.852; H -0.951 4.699 0.293; H -3.284 3.307 -1.157; H -2.188 4.539 -1.836; H -0.300 2.982 -1.838; H -1.639 1.842 -2.181; H -0.771 2.720 1.690; H -2.434 2.191 1.284", "notes_on_the_results": {"doubts": ["ωB97M-V lies 0.40 eV outside the other functionals' range for the vertical ionisation energy, so the main value is unsure. In smaller compounds of transition metals where it did so, CCSD(T) usually lay towards the others."]}, "run_times": ["ωB97X-D3(BJ) relaxations of a neutral species, with its vibrations, and its single points in four functionals and with spin–orbit coupling, and its ions at that structure, its Hartree–Fock orbitals and its dipole in small fields, in PySCF (19 atoms): 3,838 s on 16 vCPUs (AMD EPYC).", "ωB97X-D3(BJ) single points of a neutral and its cation, with the neutral's Hartree–Fock orbitals and G0W0 levels, in PySCF (19 atoms): 1,152 s on 16 vCPUs (AMD EPYC)."]}